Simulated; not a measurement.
{"material": "amorphous SiO₂/largely crystalline HfO₂ with an oxide layer of 75% W and 25% Na", "family": "dipole layers between amorphous silica and largely crystalline hafnia", "design": {"dopant": "W", "codopant": "Na", "share": 25}, "added_cations_1e14_per_cm2": {"Na": 1.81, "W": 5.44}, "method": "Learned potentials made this structure. NEP89 quenched the two films, and PET-MAD relaxed them, and then, with every mass set to 25 u, melted the middle of the stack at 5000 K, held it at 3200 K for 4.5 ps, cooled it to 1400 K in 9 ps and then to 100 K, and relaxed it. r²SCAN at 500 eV (PAW, Γ point, dipole correction) then relaxed it for up to 12 steps, towards 0.12 eV/Å. Atoms tagged 0 stayed where the potentials put them, and those tagged 2 moved as one body. The undoped stacks' and crystalline oxides' values were calculated beforehand in the DFT code, with the same PAW files. A threshold shift is the vacuum step of a blank, which is the same stack with a layer of HfO₂, less this stack's.", "check_against_measurements": "This method missed its check: for six elements, differences between mean shifts were 0.32 V off, where 0.25 was allowed and predicting no change gives 0.44. That supports a large change's direction, and not its size. The other quantities are unchecked. No measured shift was compared for Na. No measured shift was compared for W.", "limits": "There is no silicon channel, gate metal or fixed charge, and the layer was put at the interface by hand. The potentials have no explicit long-range electrostatics. PET-MAD's energies favour large dipoles more than r²SCAN's do, so it probably exaggerates differences between layers. The slab's free faces can set its gap. The melt's height is fixed by an assumed volume for each oxide, which the added thickness mostly repeats.", "note": "This is one small glass. Its step scatters from glass to glass by 0.6 to 1.2 V, depending on the layer, so only the mean of many is a prediction. A state's shares are as the DFT code divides it among the atoms, and another division would give other shares.", "zero_of_the_shifts": "The blank only adds HfO₂ to HfO₂, which should shift nothing, yet its vacuum step lies 0.26 ± 0.05 V from that of the stack with no layer, for an unknown cause. So the zero of these shifts is unsure by about that much, and those from the blank were mostly more negative than the measured ones.", "threshold_shift_of_all_cells_V": {"mean": -0.614, "standard_error": 0.08, "cells": 126, "mean_from_the_stack_with_no_layer": -0.355}, "r2SCAN": {"vacuum_step_hafnia_less_silica_eV": -2.455, "slab_gap_eV": 1.882, "highest_filled_state_shares": {"Si": 0.05, "O": 0.95, "Hf": 0.0, "Na": 0.0, "W": 0.0}, "lowest_empty_state_shares": {"Si": 0.0, "O": 0.39, "Hf": 0.06, "Na": 0.0, "W": 0.55}, "threshold_shift_V": 0.614, "largest_force_left_eV_per_angstrom": 0.14, "dopants": {"Na": {"effective_coordination_number": 4.14, "oxygen_bond_angstrom": 2.417, "share_of_its_oxygens_on_Si": 0.33, "share_of_its_oxygens_on_Hf": 0.11}, "W": {"effective_coordination_number": 4.32, "oxygen_bond_angstrom": 1.813, "share_of_its_oxygens_on_Si": 0.15, "share_of_its_oxygens_on_Hf": 0.54}}, "Si_O_Si_bridges": 46, "oxygens_on_one_Si": 5, "O_O_bonds": 0}, "structure_from_the_learned_potentials": {"cell_angstrom": [10.5, 10.5, 30.0], "elements": "Si O O O O Si Si O O O Si O Si O O Si Si O Si Si O O O O O O O Si O O Si O O O O O O O Si O Si Si O O Si O Si O O O O Si O O O O Si O O O Si O O Si O O Si O O Si Si Si O O O O Hf O O Hf Hf O O O O O Hf O O O O O Hf O O O Hf O O O O O O Hf O O Hf Hf Hf O O O O O Hf O O Hf Hf Hf O O Hf O O Hf O O O O Hf Hf O O Hf O Hf O Hf Hf O Hf Hf O O O Na O O O O O W W O O O O W Na O O O W W O O O O O W", "tags": "111110100100100011010101010011010011110010011010100100100001111001011011112111211211121112121122212211112122121221111112222221212122112222122222111111111111111111111111111", "positions_angstrom": [[0.28, 3.704, 13.569], [7.38, 8.528, 12.153], [4.775, 8.715, 12.344], [10.171, 8.956, 11.155], [1.864, 3.414, 13.95], [1.683, 9.349, 5.874], [9.066, 7.093, 9.48], [3.358, 4.165, 8.47], [4.925, 0.256, 5.631], [8.264, 8.405, 9.904], [9.61, 0.079, 6.058], [5.833, 0.377, 8.098], [4.202, 2.545, 11.218], [0.012, 7.313, 8.75], [5.95, 8.423, 5.302], [5.747, 9.278, 8.368], [8.96, 2.587, 9.783], [3.65, 1.862, 12.62], [7.364, 8.308, 6.146], [7.009, 1.54, 11.507], [2.105, 6.207, 7.717], [3.489, 6.422, 12.461], [8.967, 1.576, 5.88], [10.134, 2.334, 13.02], [4.511, 8.769, 7.423], [5.584, 8.813, 9.905], [7.072, 8.589, 7.729], [4.584, 9.181, 5.829], [9.924, 1.444, 10.424], [1.154, 0.458, 11.951], [1.116, 0.447, 8.179], [5.523, 1.721, 10.948], [8.209, 4.13, 6.57], [3.106, 8.949, 5.151], [0.265, 4.732, 12.346], [4.431, 4.148, 11.424], [7.831, 2.812, 10.918], [7.477, 0.175, 10.762], [8.014, 2.541, 6.802], [8.266, 6.064, 8.471], [8.522, 9.429, 11.283], [0.682, 6.831, 7.345], [0.907, 7.991, 6.267], [2.227, 8.585, 11.648], [5.978, 8.185, 11.365], [1.533, 2.036, 8.164], [10.167, 1.079, 12.022], [8.243, 2.182, 8.374], [1.5, 5.259, 10.13], [2.145, 10.183, 7.186], [6.48, 2.259, 6.394], [1.137, 9.606, 11.038], [10.131, 0.107, 7.616], [10.202, 5.732, 6.69], [9.039, 0.056, 12.529], [7.892, 6.78, 5.977], [8.597, 5.654, 6.921], [3.987, 2.076, 7.204], [8.492, 9.428, 5.738], [9.483, 6.244, 10.81], [4.428, 5.775, 11.29], [3.849, 6.246, 9.842], [9.886, 3.907, 9.775], [5.31, 1.259, 6.835], [0.48, 10.253, 5.18], [3.284, 2.147, 9.964], [3.064, 2.584, 8.402], [1.432, 10.13, 9.544], [5.865, 6.536, 11.363], [2.675, 5.5, 9.037], [3.344, 8.035, 12.668], [0.032, 5.022, 10.765], [0.084, 9.575, 17.375], [0.324, 0.153, 21.082], [1.92, 9.243, 23.036], [7.321, 7.919, 20.558], [6.969, 9.484, 19.332], [9.147, 0.987, 15.944], [8.918, 9.243, 23.034], [3.692, 9.325, 19.5], [1.952, 6.822, 20.772], [3.67, 8.917, 24.848], [1.254, 2.095, 16.451], [0.111, 7.86, 20.956], [8.895, 10.405, 19.377], [1.915, 1.27, 22.834], [9.86, 2.832, 16.552], [0.177, 5.259, 21.18], [3.609, 5.374, 21.2], [5.419, 3.991, 23.034], [5.35, 8.208, 19.09], [8.92, 3.995, 23.037], [5.468, 6.648, 20.612], [5.111, 5.392, 19.102], [3.668, 1.224, 24.788], [0.168, 6.476, 24.799], [3.67, 10.356, 23.318], [0.091, 2.752, 21.006], [7.169, 6.475, 24.794], [1.92, 3.995, 23.033], [3.79, 2.667, 20.746], [7.185, 2.554, 20.443], [3.577, 0.107, 21.171], [5.533, 1.558, 20.782], [0.172, 3.665, 24.847], [5.35, 0.287, 19.223], [5.419, 7.771, 24.424], [0.168, 10.358, 23.319], [8.848, 6.627, 20.756], [7.168, 3.665, 24.849], [4.027, 2.883, 17.98], [0.168, 8.919, 24.847], [8.917, 1.271, 22.837], [3.87, 1.644, 15.595], [3.552, 4.204, 19.413], [7.725, 4.731, 13.537], [1.962, 8.227, 19.219], [8.853, 1.495, 20.621], [0.226, 9.295, 19.46], [8.918, 7.771, 24.425], [8.92, 6.522, 22.84], [3.67, 6.475, 24.796], [5.418, 2.519, 24.424], [5.416, 1.27, 22.838], [0.168, 1.225, 24.79], [1.959, 1.506, 20.765], [7.167, 8.916, 24.848], [3.721, 7.873, 20.961], [5.417, 6.518, 22.84], [6.917, 1.896, 13.142], [8.919, 2.52, 24.423], [1.918, 7.772, 24.428], [7.11, 0.11, 21.181], [7.158, 5.505, 21.237], [0.169, 5.11, 23.325], [5.42, 9.241, 23.032], [3.67, 5.109, 23.323], [7.17, 1.224, 24.795], [2.816, 1.463, 17.44], [7.17, 5.107, 23.322], [1.918, 6.522, 22.843], [1.919, 2.52, 24.42], [7.17, 10.358, 23.321], [3.669, 3.666, 24.848], [8.156, 6.098, 16.616], [2.075, 0.337, 19.085], [8.252, 7.011, 13.727], [9.423, 7.611, 18.765], [1.819, 0.424, 14.359], [7.816, 3.162, 15.925], [4.052, 6.997, 16.605], [0.087, 4.514, 17.572], [2.757, 1.83, 14.22], [9.658, 6.238, 17.478], [5.401, 3.932, 14.731], [5.529, 8.923, 15.372], [9.155, 5.183, 19.307], [9.076, 8.78, 15.02], [3.942, 8.555, 15.868], [5.776, 5.4, 16.868], [9.587, 2.618, 18.791], [0.281, 6.971, 16.421], [7.555, 9.399, 17.355], [6.99, 3.379, 14.325], [9.07, 9.769, 16.424], [3.481, 9.824, 17.188], [1.729, 2.899, 19.16], [10.121, 4.038, 14.972], [1.751, 5.331, 19.322], [3.005, 8.346, 14.249], [0.187, 4.046, 19.603]]}, "structure_after_r2SCAN": {"cell_angstrom": [10.5, 10.5, 30.0], "elements": "Si O O O O Si Si O O O Si O Si O O Si Si O Si Si O O O O O O O Si O O Si O O O O O O O Si O Si Si O O Si O Si O O O O Si O O O O Si O O O Si O O Si O O Si O O Si Si Si O O O O Hf O O Hf Hf O O O O O Hf O O O O O Hf O O O Hf O O O O O O Hf O O Hf Hf Hf O O O O O Hf O O Hf Hf Hf O O Hf O O Hf O O O O Hf Hf O O Hf O Hf O Hf Hf O Hf Hf O O O Na O O O O O W W O O O O W Na O O O W W O O O O O W", "tags": "111110100100100011010101010011010011110010011010100100100001111001011011112111211211121112121122212211112122121221111112222221212122112222122222111111111111111111111111111", "positions_angstrom": [[0.363, 3.664, 13.484], [7.4, 8.5, 12.117], [4.783, 8.681, 12.305], [10.171, 8.973, 11.182], [1.912, 3.22, 13.672], [1.683, 9.349, 5.874], [9.064, 7.102, 9.46], [3.358, 4.165, 8.47], [4.925, 0.256, 5.631], [8.294, 8.424, 9.88], [9.61, 0.079, 6.058], [5.833, 0.377, 8.098], [4.203, 2.51, 11.196], [0.012, 7.313, 8.75], [5.95, 8.423, 5.302], [5.747, 9.278, 8.368], [8.953, 2.604, 9.77], [3.698, 1.751, 12.562], [7.364, 8.308, 6.146], [6.992, 1.534, 11.443], [2.105, 6.207, 7.717], [3.483, 6.388, 12.408], [8.967, 1.576, 5.88], [10.025, 2.356, 13.026], [4.511, 8.769, 7.423], [5.601, 8.786, 9.898], [7.072, 8.589, 7.729], [4.584, 9.181, 5.829], [9.921, 1.473, 10.423], [1.112, 0.496, 11.983], [1.116, 0.447, 8.179], [5.535, 1.74, 10.84], [8.209, 4.13, 6.57], [3.106, 8.949, 5.151], [0.246, 4.746, 12.315], [4.433, 4.116, 11.428], [7.829, 2.823, 10.908], [7.483, 0.174, 10.714], [8.014, 2.541, 6.802], [8.266, 6.064, 8.471], [8.517, 9.442, 11.261], [0.682, 6.831, 7.345], [0.907, 7.991, 6.267], [2.217, 8.617, 11.686], [5.996, 8.148, 11.348], [1.533, 2.036, 8.164], [10.115, 1.1, 12.02], [8.243, 2.182, 8.374], [1.501, 5.27, 10.128], [2.145, 10.183, 7.186], [6.48, 2.259, 6.394], [1.13, 9.638, 11.062], [10.131, 0.107, 7.616], [10.202, 5.732, 6.69], [8.998, 0.068, 12.518], [7.892, 6.78, 5.977], [8.597, 5.654, 6.921], [3.987, 2.076, 7.204], [8.492, 9.428, 5.738], [9.476, 6.255, 10.809], [4.444, 5.736, 11.261], [3.866, 6.234, 9.825], [9.872, 3.929, 9.738], [5.31, 1.259, 6.835], [0.48, 10.253, 5.18], [3.253, 2.141, 9.962], [3.064, 2.584, 8.402], [1.427, 10.153, 9.565], [5.886, 6.494, 11.354], [2.675, 5.5, 9.037], [3.359, 7.997, 12.626], [0.03, 5.027, 10.73], [0.588, 9.339, 17.086], [0.791, 0.031, 20.817], [2.406, 9.121, 22.755], [7.835, 7.774, 20.218], [7.456, 9.346, 19.011], [9.708, 0.781, 15.653], [9.404, 9.121, 22.754], [4.179, 9.19, 19.232], [2.445, 6.692, 20.496], [4.156, 8.795, 24.568], [1.71, 2.011, 16.088], [0.599, 7.743, 20.692], [9.391, 10.234, 19.096], [2.402, 1.148, 22.554], [10.198, 2.641, 16.375], [0.685, 5.146, 20.911], [4.094, 5.241, 20.921], [5.905, 3.869, 22.754], [5.832, 8.067, 18.811], [9.406, 3.873, 22.757], [5.962, 6.52, 20.323], [5.593, 5.256, 18.833], [4.155, 1.102, 24.508], [0.654, 6.354, 24.518], [4.157, 10.234, 23.037], [0.58, 2.632, 20.746], [7.655, 6.353, 24.513], [2.406, 3.873, 22.752], [4.275, 2.536, 20.49], [7.672, 2.404, 20.178], [4.063, -0.021, 20.895], [6.021, 1.415, 20.492], [0.658, 3.543, 24.567], [5.846, 0.139, 18.947], [5.905, 7.648, 24.144], [0.654, 10.236, 23.038], [9.342, 6.478, 20.464], [7.654, 3.543, 24.569], [4.538, 2.685, 17.77], [0.654, 8.796, 24.567], [9.403, 1.149, 22.557], [4.146, 1.476, 15.335], [4.048, 4.061, 19.136], [7.999, 4.54, 13.513], [2.458, 8.08, 18.96], [9.339, 1.335, 20.333], [0.722, 9.15, 19.179], [9.404, 7.649, 24.144], [9.406, 6.4, 22.56], [4.156, 6.353, 24.516], [5.904, 2.397, 24.143], [5.903, 1.148, 22.557], [0.655, 1.103, 24.51], [2.443, 1.371, 20.492], [7.653, 8.794, 24.568], [4.216, 7.74, 20.696], [5.903, 6.396, 22.56], [6.878, 1.834, 13.086], [9.405, 2.398, 24.143], [2.404, 7.65, 24.148], [7.597, -0.038, 20.892], [7.642, 5.385, 20.962], [0.656, 4.988, 23.045], [5.906, 9.119, 22.752], [4.156, 4.986, 23.042], [7.656, 1.102, 24.514], [3.257, 1.359, 17.195], [7.656, 4.985, 23.042], [2.404, 6.4, 22.563], [2.405, 2.398, 24.14], [7.656, 10.236, 23.04], [4.155, 3.544, 24.568], [8.544, 5.898, 16.462], [2.509, 0.185, 18.838], [8.757, 6.773, 13.148], [9.989, 7.364, 18.493], [2.03, 0.126, 14.268], [8.188, 2.832, 15.815], [4.216, 6.85, 16.554], [0.578, 4.328, 17.355], [2.79, 1.642, 14.167], [10.12, 6.019, 17.168], [5.749, 3.913, 14.909], [5.801, 8.555, 15.152], [9.603, 4.946, 19.084], [9.555, 8.583, 14.683], [4.211, 8.372, 15.733], [6.184, 5.536, 16.605], [10.067, 2.416, 18.536], [0.633, 6.781, 16.033], [8.078, 9.221, 17.053], [7.219, 3.224, 14.312], [9.594, 9.554, 16.095], [3.928, 9.732, 17.01], [2.207, 2.741, 18.866], [10.382, 4.04, 14.956], [2.235, 5.177, 19.058], [3.113, 8.209, 14.24], [0.675, 3.92, 19.358]]}, "run_times": ["melt and quench of 2 cells with the learned potential PET-MAD, 64 runs (171 atoms): 2,325 to 6,696 s each on 4 vCPUs (AMD EPYC, Intel Xeon).", "r²SCAN relaxation, 127 runs (171 atoms): 141 to 1,203 s each on 16 vCPUs (AMD EPYC, Intel Xeon).", "HSE06 single point, 4 runs (171 atoms): 728 to 1,085 s each on 16 vCPUs (AMD EPYC, Intel Xeon)."]}